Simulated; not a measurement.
{"material": "amorphous SiO₂/largely crystalline HfO₂ with an oxide layer of 75% Y and 25% Lu", "family": "dipole layers between amorphous silica and largely crystalline hafnia", "design": {"dopant": "Y", "codopant": "Lu", "share": 25}, "added_cations_1e14_per_cm2": {"Lu": 1.81, "Y": 5.44}, "method": "Learned potentials made this structure. NEP89 quenched the two films, and PET-MAD relaxed them, and then, with every mass set to 25 u, melted the middle of the stack at 5000 K, held it at 3200 K for 4.5 ps, cooled it to 1400 K in 9 ps and then to 100 K, and relaxed it. r²SCAN at 500 eV (PAW, Γ point, dipole correction) then relaxed it for up to 12 steps, towards 0.12 eV/Å. Atoms tagged 0 stayed where the potentials put them, and those tagged 2 moved as one body. The undoped stacks' and crystalline oxides' values were calculated beforehand in the DFT code, with the same PAW files. A threshold shift is the vacuum step of a blank, which is the same stack with a layer of HfO₂, less this stack's.", "check_against_measurements": "This method missed its check: for six elements, differences between mean shifts were 0.32 V off, where 0.25 was allowed and predicting no change gives 0.44. That supports a large change's direction, and not its size. The other quantities are unchecked. No measured shift was compared for Lu. Measured with Y alone, in other stacks: −0.14 V for 0.1 nm of its oxide, and −0.22 V for 0.7 nm (Zheng et al., IEEE Transactions on Electron Devices, 2022).", "limits": "There is no silicon channel, gate metal or fixed charge, and the layer was put at the interface by hand. The potentials have no explicit long-range electrostatics. PET-MAD's energies favour large dipoles more than r²SCAN's do, so it probably exaggerates differences between layers. The slab's free faces can set its gap. The melt's height is fixed by an assumed volume for each oxide, which the added thickness mostly repeats.", "note": "This is one small glass. Its step scatters from glass to glass by 0.6 to 1.2 V, depending on the layer, so only the mean of many is a prediction. A state's shares are as the DFT code divides it among the atoms, and another division would give other shares.", "zero_of_the_shifts": "The blank only adds HfO₂ to HfO₂, which should shift nothing, yet its vacuum step lies 0.26 ± 0.05 V from that of the stack with no layer, for an unknown cause. So the zero of these shifts is unsure by about that much, and those from the blank were mostly more negative than the measured ones.", "threshold_shift_of_all_cells_V": {"mean": -0.288, "standard_error": 0.077, "cells": 128, "mean_from_the_stack_with_no_layer": -0.024}, "r2SCAN": {"vacuum_step_hafnia_less_silica_eV": -0.075, "slab_gap_eV": 3.909, "highest_filled_state_shares": {"O": 0.96, "Si": 0.0, "Hf": 0.04, "Y": 0.0, "Lu": 0.0}, "lowest_empty_state_shares": {"O": 0.54, "Si": 0.04, "Hf": 0.33, "Y": 0.09, "Lu": 0.01}, "threshold_shift_V": -0.923, "largest_force_left_eV_per_angstrom": 0.066, "dopants": {"Lu": {"effective_coordination_number": 5.69, "oxygen_bond_angstrom": 2.264, "share_of_its_oxygens_on_Si": 0.5, "share_of_its_oxygens_on_Hf": 0.5}, "Y": {"effective_coordination_number": 4.91, "oxygen_bond_angstrom": 2.259, "share_of_its_oxygens_on_Si": 0.23, "share_of_its_oxygens_on_Hf": 0.77}}, "Si_O_Si_bridges": 44, "oxygens_on_one_Si": 8, "O_O_bonds": 0}, "structure_from_the_learned_potentials": {"cell_angstrom": [10.5, 10.5, 29.0], "elements": "O O Si Si Si Si O Si O O O Si O O O O O O O O Si Si Si Si O O O O O O O Si O O O O O O Si O Si O O O Si Si Si Si O O Si Si Si O O O Si O O O O O O Si Si Si O O O O O O Hf O O O Hf O Hf O O Hf Hf O Hf O O O O Hf O Hf Hf O O O O O O O O O O O O O O O O Hf O O Hf Hf O Hf O O O O Hf Hf Hf O Hf Hf Hf Hf O O O O O O Hf O O O O Hf Hf O O Hf O O O Y Lu Y O Y Lu O Y O O O Y O O Y O O", "tags": "01000011111001110101001001000010001001101101101111101111101100010011000011211122222122212221112211222121211111121222211212121221121122211211212111111111111111111111", "positions_angstrom": [[1.488, 1.186, 6.834], [3.258, 1.378, 9.651], [5.208, 3.607, 6.178], [2.001, 6.512, 8.399], [0.108, 1.765, 7.528], [2.524, 10.424, 6.608], [1.831, 3.09, 10.974], [7.17, 2.399, 12.566], [3.769, 4.514, 12.241], [9.184, 8.784, 18.286], [1.592, 3.379, 13.55], [10.142, 4.735, 7.828], [2.964, 9.984, 8.127], [8.4, 5.581, 11.191], [4.886, 9.976, 10.281], [8.084, 1.44, 13.582], [0.076, 7.246, 5.034], [6.143, 9.346, 12.374], [6.92, 10.474, 6.046], [7.539, 7.839, 10.295], [5.449, 0.636, 6.38], [6.545, 5.991, 6.32], [7.538, 6.875, 11.642], [3.738, 6.014, 6.043], [5.057, 3.62, 7.794], [6.727, 3.937, 9.788], [7.717, 6.801, 5.564], [5.443, 2.107, 5.701], [2.614, 6.814, 5.21], [1.752, 9.341, 5.676], [2.119, 7.151, 9.84], [5.653, 4.68, 8.858], [9.348, 0.839, 7.019], [1.266, 7.563, 7.403], [8.763, 3.504, 15.352], [9.539, 5.99, 7.008], [3.376, 6.123, 7.628], [9.85, 9.243, 10.339], [8.209, 4.209, 10.379], [9.103, 8.836, 6.149], [8.385, 1.933, 15.178], [0.517, 1.716, 9.11], [10.342, 3.314, 7.048], [8.262, 3.031, 11.524], [4.576, 5.748, 11.523], [9.23, 7.217, 5.964], [1.744, 1.66, 10.208], [0.315, 9.656, 11.613], [4.632, 5.386, 9.929], [9.22, 4.276, 9.117], [2.144, 4.101, 12.232], [4.172, 0.146, 9.005], [6.138, 10.451, 11.228], [1.444, 5.6, 11.945], [1.33, 8.382, 11.968], [6.033, 1.462, 11.831], [2.037, 7.028, 11.441], [7.96, 9.428, 8.244], [1.297, 0.443, 11.24], [10.09, 10.077, 12.982], [6.523, 4.466, 5.752], [3.907, 4.44, 5.615], [3.986, 0.092, 5.86], [8.291, 9.195, 9.814], [1.427, 7.761, 5.786], [8.323, 10.082, 6.817], [6.34, 3.307, 13.602], [3.633, 7.088, 11.885], [5.176, 6.732, 5.853], [1.083, 5.178, 8.439], [6.45, 5.825, 7.97], [5.37, 0.556, 8.0], [6.274, 10.104, 16.65], [9.689, 1.028, 15.52], [7.587, 4.235, 22.143], [1.561, 7.306, 18.754], [2.043, 7.879, 16.426], [9.577, 5.322, 20.371], [7.588, 8.016, 23.522], [0.593, 6.769, 21.941], [4.088, 4.241, 22.153], [5.838, 5.352, 22.427], [4.086, 8.019, 23.528], [9.146, 0.174, 20.336], [5.838, 0.108, 22.435], [0.588, 4.24, 22.153], [9.337, 1.47, 23.915], [5.653, 5.37, 20.219], [2.337, 1.475, 23.922], [4.087, 2.771, 23.546], [5.838, 1.472, 23.913], [0.67, 5.572, 19.224], [7.792, 9.184, 19.771], [4.616, 3.823, 15.774], [2.338, 9.167, 23.959], [2.338, 3.92, 23.966], [2.898, 9.234, 17.811], [0.039, 7.878, 16.181], [9.334, 3.915, 23.964], [0.59, 9.494, 22.143], [4.08, 1.522, 21.96], [9.468, 5.875, 17.864], [2.336, 6.725, 23.906], [0.928, 4.122, 17.861], [7.586, 1.517, 21.957], [8.808, 2.78, 19.371], [5.922, 2.94, 19.546], [4.004, 5.167, 18.21], [6.772, 5.494, 17.465], [7.267, 1.572, 19.804], [5.846, 10.129, 14.703], [4.076, 6.77, 21.942], [10.061, 9.86, 16.731], [0.59, 8.017, 23.527], [5.84, 9.163, 23.954], [2.338, 0.113, 22.44], [7.588, 9.49, 22.136], [3.342, 8.001, 15.023], [2.406, 2.174, 15.978], [4.086, 9.494, 22.143], [2.722, 8.681, 19.707], [0.588, 2.77, 23.547], [8.163, 7.313, 17.099], [9.339, 6.72, 23.894], [4.101, 3.9, 19.822], [9.338, 5.351, 22.426], [2.337, 5.357, 22.431], [5.429, 6.702, 18.607], [6.117, 8.128, 17.144], [5.841, 3.917, 23.965], [7.349, 7.262, 19.231], [6.99, 1.673, 15.964], [5.836, 6.723, 23.893], [0.589, 1.522, 21.96], [7.588, 2.768, 23.543], [3.101, 2.605, 18.53], [1.972, 5.767, 16.129], [9.336, 9.16, 23.952], [2.314, 4.87, 20.308], [2.599, 0.769, 17.467], [9.339, 0.107, 22.436], [8.312, 6.2, 15.43], [7.586, 6.764, 21.939], [2.903, 4.059, 16.827], [2.234, 0.038, 20.191], [7.418, 0.174, 18.276], [6.038, 6.227, 12.034], [1.314, 1.206, 14.201], [7.989, 9.502, 13.703], [7.775, 4.794, 19.384], [3.349, 0.648, 13.729], [10.248, 5.193, 15.971], [4.775, 1.811, 14.922], [8.188, 7.622, 12.872], [6.758, 4.617, 15.404], [0.564, 0.65, 18.009], [7.596, 10.475, 10.535], [4.554, 0.662, 16.823], [4.194, 9.169, 13.526], [4.544, 8.12, 19.58], [1.475, 10.05, 15.888], [0.23, 1.764, 19.757], [8.191, 9.237, 15.869], [6.197, 10.393, 20.363]]}, "structure_after_r2SCAN": {"cell_angstrom": [10.5, 10.5, 29.0], "elements": "O O Si Si Si Si O Si O O O Si O O O O O O O O Si Si Si Si O O O O O O O Si O O O O O O Si O Si O O O Si Si Si Si O O Si Si Si O O O Si O O O O O O Si Si Si O O O O O O Hf O O O Hf O Hf O O Hf Hf O Hf O O O O Hf O Hf Hf O O O O O O O O O O O O O O O O Hf O O Hf Hf O Hf O O O O Hf Hf Hf O Hf Hf Hf Hf O O O O O O Hf O O O O Hf Hf O O Hf O O O Y Lu Y O Y Lu O Y O O O Y O O Y O O", "tags": "01000011111001110101001001000010001001101101101111101111101100010011000011211122222122212221112211222121211111121222211212121221121122211211212111111111111111111111", "positions_angstrom": [[1.488, 1.186, 6.834], [3.279, 1.386, 9.642], [5.208, 3.607, 6.178], [2.001, 6.512, 8.399], [0.108, 1.765, 7.528], [2.524, 10.424, 6.608], [1.861, 3.092, 10.961], [7.239, 2.309, 12.475], [3.809, 4.507, 12.222], [9.323, 8.696, 18.134], [1.623, 3.395, 13.534], [10.142, 4.735, 7.828], [2.964, 9.984, 8.127], [8.441, 5.473, 11.234], [4.903, 9.93, 10.238], [8.169, 1.376, 13.486], [0.076, 7.246, 5.034], [6.174, 9.206, 12.285], [6.92, 10.474, 6.046], [7.655, 7.726, 10.215], [5.449, 0.636, 6.38], [6.545, 5.991, 6.32], [7.608, 6.814, 11.6], [3.738, 6.014, 6.043], [5.057, 3.62, 7.794], [6.722, 3.935, 9.788], [7.717, 6.801, 5.564], [5.443, 2.107, 5.701], [2.614, 6.814, 5.21], [1.752, 9.341, 5.676], [2.149, 7.161, 9.825], [5.653, 4.68, 8.858], [9.348, 0.839, 7.019], [1.266, 7.563, 7.403], [8.892, 3.451, 15.197], [9.539, 5.99, 7.008], [3.376, 6.123, 7.628], [9.93, 9.202, 10.266], [8.223, 4.149, 10.355], [9.103, 8.836, 6.149], [8.507, 1.883, 15.07], [0.531, 1.73, 9.105], [10.342, 3.314, 7.048], [8.321, 2.894, 11.396], [4.619, 5.737, 11.507], [9.23, 7.217, 5.964], [1.765, 1.669, 10.195], [0.366, 9.635, 11.558], [4.628, 5.389, 9.91], [9.207, 4.271, 9.084], [2.184, 4.105, 12.217], [4.172, 0.146, 9.005], [6.169, 10.352, 11.188], [1.492, 5.602, 11.916], [1.39, 8.382, 11.939], [6.08, 1.361, 11.788], [2.091, 7.026, 11.425], [7.96, 9.428, 8.244], [1.333, 0.436, 11.205], [10.128, 10.039, 12.912], [6.523, 4.466, 5.752], [3.907, 4.44, 5.615], [3.986, 0.092, 5.86], [8.357, 9.126, 9.788], [1.427, 7.761, 5.786], [8.323, 10.082, 6.817], [6.435, 3.27, 13.469], [3.684, 7.081, 11.86], [5.176, 6.732, 5.853], [1.083, 5.178, 8.439], [6.45, 5.825, 7.97], [5.37, 0.556, 8.0], [6.413, 10.029, 16.55], [9.807, 0.978, 15.409], [7.736, 4.089, 21.999], [1.721, 7.177, 18.576], [2.166, 7.784, 16.332], [9.731, 5.166, 20.225], [7.737, 7.87, 23.378], [0.742, 6.624, 21.796], [4.237, 4.095, 22.008], [5.987, 5.206, 22.282], [4.235, 7.873, 23.384], [9.309, 0.051, 20.196], [5.987, -0.038, 22.29], [0.737, 4.094, 22.008], [9.486, 1.324, 23.77], [5.799, 5.258, 20.074], [2.486, 1.329, 23.778], [4.236, 2.625, 23.402], [5.987, 1.326, 23.768], [0.804, 5.451, 19.071], [7.948, 9.08, 19.64], [4.748, 3.767, 15.648], [2.487, 9.022, 23.815], [2.486, 3.774, 23.821], [2.993, 9.166, 17.689], [0.174, 7.808, 16.031], [9.483, 3.77, 23.82], [0.739, 9.348, 21.998], [4.229, 1.376, 21.815], [9.604, 5.784, 17.724], [2.485, 6.579, 23.761], [1.07, 4.03, 17.692], [7.735, 1.372, 21.813], [8.95, 2.661, 19.221], [6.068, 2.829, 19.415], [4.144, 5.077, 18.074], [6.909, 5.414, 17.33], [7.413, 1.468, 19.675], [5.982, 10.096, 14.589], [4.225, 6.624, 21.798], [10.192, 9.784, 16.593], [0.738, 7.872, 23.383], [5.989, 9.017, 23.81], [2.487, -0.033, 22.296], [7.737, 9.344, 21.992], [3.544, 7.889, 14.993], [2.58, 2.099, 15.841], [4.235, 9.349, 21.998], [2.833, 8.579, 19.563], [0.736, 2.624, 23.402], [8.299, 7.226, 16.971], [9.488, 6.574, 23.75], [4.248, 3.802, 19.68], [9.487, 5.205, 22.282], [2.486, 5.212, 22.287], [5.574, 6.602, 18.488], [6.264, 8.063, 17.036], [5.99, 3.771, 23.821], [7.496, 7.16, 19.107], [7.119, 1.642, 15.865], [5.985, 6.577, 23.748], [0.738, 1.376, 21.815], [7.736, 2.622, 23.398], [3.243, 2.509, 18.394], [2.093, 5.692, 15.98], [9.485, 9.015, 23.808], [2.44, 4.736, 20.156], [2.734, 0.702, 17.342], [9.488, -0.039, 22.291], [8.438, 6.13, 15.295], [7.735, 6.618, 21.794], [3.035, 4.0, 16.694], [2.361, -0.068, 20.059], [7.574, 0.088, 18.139], [6.093, 6.203, 11.977], [1.423, 1.166, 14.127], [8.046, 9.473, 13.615], [7.919, 4.68, 19.237], [3.445, 0.6, 13.625], [10.378, 5.122, 15.809], [4.872, 1.754, 14.834], [8.284, 7.593, 12.789], [6.879, 4.548, 15.297], [0.698, 0.566, 17.866], [7.655, 10.371, 10.552], [4.686, 0.567, 16.703], [4.282, 9.122, 13.503], [4.647, 8.009, 19.423], [1.608, 9.984, 15.733], [0.37, 1.654, 19.637], [8.311, 9.183, 15.744], [6.35, 10.269, 20.215]]}, "run_times": ["melt and quench of 2 cells with the learned potential PET-MAD, 64 runs (164 atoms): 2,551 to 5,134 s each on 4 vCPUs (AMD EPYC, Intel Xeon).", "r²SCAN relaxation, 128 runs (164 atoms): 140 to 786 s each on 16 vCPUs (AMD EPYC, Intel Xeon).", "HSE06 single point, 4 runs (164 atoms): 558 to 772 s each on 16 vCPUs (AMD EPYC)."]}